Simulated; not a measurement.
{"formula": "MoO3", "space_group": "Pm-3m", "property": "orbital make-up of the electronic states", "method": {"name": "r²SCAN, with Löwdin's projections of the states", "program": "our DFT code", "known_error": "In our tests on 61 crystals, our DFT code and VASP agreed within 0.05 eV on a centre and 1 point on a share nine times in ten, but another choice of orbitals often changes a share by 10 to 60% of itself, and typically moves a centre by 0.1 eV, or by 0.3 for an early metal's d and 0.7 for a metal's p."}, "notes": ["Our DFT code projects the states on free atoms' orbitals, made orthogonal by Löwdin's method, and our own script averages over energy, so counts and shares are approximate.", "A shell's centre is the mean energy of the middle 80% of its filled states, over all its element's atoms, and its marks are the means around their 10% and 90% points. Its count includes its share of the bonds, so a formally empty shell has one too.", "What a shell has below the lowest energy that is counted, as in the 2s bands of N, O and F, is left out, so its count can be short.", "Energies are from the valence-band top, and states are counted down to −12 eV. A shell may have gaps between its marks, so its centre is a mean and needn't be a level. Weight in a distant band can pull a mark far out, and the centre too.", "The shares of the highest filled and the lowest empty state are means over any states that are degenerate with them. Those within 0.3 eV can differ, since a flatter band nearby can outweigh that state.", "The rest of the states lies in shells that aren't named, such as most elements' outer s, or in no orbital, as between the atoms. Most metals' empty p shells aren't projected on, so their neighbours' counts and shares take in part of that weight."], "caution": "The crystal's structure or ground state is in some doubt; see the notes after the results.", "structure": {"cell": {"a": 3.79}, "sites": [["Mo", "1a", 0, 0, 0], ["O", "3d", 0.5, 0, 0]], "relaxed_in": "r²SCAN", "starting_structure": "a calculated one from the Alexandria database"}, "values": {"filled_shells": {"Mo 4d": {"electrons_per_atom": 3.3, "centre_eV": -4.59, "lower_mark_eV": -6.8, "upper_mark_eV": -2.7}, "O 2p": {"electrons_per_atom": 4.7, "centre_eV": -2.78, "lower_mark_eV": -5.7, "upper_mark_eV": -0.6}}, "shares_within_0.3_eV_of_the_valence_band_top_percent": {"O 2p": 100}, "shares_within_0.3_eV_of_the_conduction_band_bottom_percent": {"Mo 4d": 91, "O 2p": 9, "the rest": 1}, "shares_of_the_highest_filled_state_percent": {"O 2p": 100}, "shares_of_the_lowest_empty_state_percent": {"Mo 4d": 100}}, "ground_state": {"method": "r²SCAN", "program": "our DFT code", "energy_above_hull_meV_per_atom": 116, "magnetic_order": "none"}, "notes_on_the_results": {"notes": ["The remaining notes are on the crystal's structure and ground state.", "The crystal lies 116 meV per atom above another structure of this formula, one from the Materials Project in space group P2_1/c.", "Another structure of this formula, a measured one (COD 9014987) in space group Pnma, lies 89 meV per atom below the crystal.", "In r²SCAN, a gap as narrow as this crystal's is often half the real one, or less."]}, "run_times": {"this_property": ["Our DFT code, r²SCAN single point with density of states (4 atoms, 8×8×8 k-mesh, 15×15×15 k-mesh for the density of states): 7 s on 4 vCPUs (AMD EPYC)."]}}